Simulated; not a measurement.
{"formula": "La4InSbN", "space_group": "Cmcm", "property": "magnetic ground state among collinear orders", "method": {"name": "r²SCAN+rVV10", "program": "dft", "known_error": "On metals with no moment on V to Ni or in an f shell in our tests, it told rightly whether a magnet has a net moment or is an antiferromagnet in 4 of 7, gave moments to 7 of 18 that have no magnetic order, and made weak magnets' moments several times too large. Its competing phases and elements may have used any of our builds. Put on one zero, their energies agreed within 0.13 meV per atom in nine of ten, but about one magnetic run in fifty ended in another state."}, "notes": ["The moments are spins alone, and a site's is that within a sphere whose radius is about 0.4 of its atom's shortest bond.", "A label such as La1 counts that element's sites, in the structure's order.", "The values with spin–orbit coupling rest on a further run, with no atom moved and the spins started along c. All the others leave it out.", "The polarisation is averaged over about 0.1 eV."], "caution": "Some of these results are doubtful; see the notes after them.", "values": {"magnetic_order": "ferromagnetic", "kind_of_order_is_decided_in_this_method": false, "net_moment_μB_per_formula_unit": 0.66, "magnetisation_T": 0.037, "site_moments_μB": {"La1": 0.14, "La3": 0.03}, "spin_polarisation_at_fermi_level_percent": 15, "with_spin_orbit": {"sizes_of_spin_moments_μB": {"La": {"from": 0.02, "to": 0.17}}, "net_spin_moment_μB_per_formula_unit": 0.82}, "without_it_on_the_same_k_points": {"sizes_of_spin_moments_μB": {"La": {"from": 0.02, "to": 0.17}}, "net_spin_moment_μB_per_formula_unit": 0.83}, "list_of_orders": [{"order": "parallel spins", "energy_meV_per_magnetic_atom": 0}, {"order": "no moments", "energy_meV_per_magnetic_atom": 3.7}]}, "structure": {"cell": {"a": 7.006, "b": 16.925, "c": 7.023}, "sites": [["La", "4c", 0, 0.0835, 0.25], ["La", "4c", 0, 0.4159, 0.25], ["La", "8d", 0.25, 0.25, 0], ["In", "4c", 0, 0.611, 0.25], ["Sb", "4c", 0, 0.8899, 0.25], ["N", "4c", 0, 0.2644, 0.25]], "relaxed_in": "r²SCAN+rVV10", "starting_structure": "a calculated one from the Alexandria database"}, "ground_state": {"method": "r²SCAN+rVV10", "program": "dft", "energy_above_hull_meV_per_atom": 106}, "notes_on_the_results": {"notes": ["By their coarse meshes of k-points, the list's energies can be several meV off.", "The magnetic order is undecided, since a rougher run with opposed spins, which are slight within the atomic spheres, ended near or below parallel spins and wasn't followed up. The values are for the lowest of the other states. DFT often gives a metal weak moments that the real one lacks, so this one's may not be real.", "No state is clearly lower than this one, of those found from seven collinear starts. The list's distances and energies, per magnetic atom, are from rougher runs with fewer k-points, on the structure relaxed from parallel spins. With the two compared states relaxed and with the full k-points, the best other state lies 4.5 meV per magnetic atom higher. Most of the moment lies outside the spheres of the atoms that count as magnetic, so these energies aren't couplings between those atoms' spins. One rougher run, whose opposed spins are slight within the atomic spheres, ended 0.3 meV per magnetic atom below parallel spins, and isn't counted among the other states. So parallel spins may lead by less or not at all. The atoms that count as magnetic here are 1/4 of the La."]}}